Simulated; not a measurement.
{"formula": "YMnRu", "space_group": "Imma", "property": "orbital make-up of the electronic states", "method": {"name": "r²SCAN, with Löwdin's projections of the states", "program": "our DFT code", "known_error": "In our tests on 61 crystals, our DFT code and VASP agreed within 0.05 eV on a centre and 1 point on a share nine times in ten, but another choice of orbitals often changes a share by 10 to 60% of itself, and typically moves a centre by 0.1 eV, or by 0.3 for an early metal's d and 0.7 for a metal's p."}, "notes": ["Our DFT code projects the states on free atoms' orbitals, made orthogonal by Löwdin's method, and our own script averages over energy, so counts and shares are approximate.", "A shell's centre is the mean energy of the middle 80% of its filled states, over all its element's atoms, and its marks are the means around their 10% and 90% points. Its count includes its share of the bonds, so a formally empty shell has one too.", "Energies are from the Fermi level, and states are counted down to −12 eV, or −17 for Y 4d. A shell may have gaps between its marks, so its centre is a mean and needn't be a level. Weight in a distant band can pull a mark far out, and the centre too.", "Densities of states are of both spins, and are converged to about 5%, except beside narrow peaks and in dips. Those at the Fermi level are averaged over about 0.1 eV, so beside a steep edge they take in its tail.", "The rest of the states lies in shells that aren't named, such as most elements' outer s, or in no orbital, as between the atoms. Most metals' empty p shells aren't projected on, so their neighbours' counts and shares take in part of that weight.", "The d shell of Y is wide enough to take in part of the neighbours' states, so its weight in the filled states and at the Fermi level can be too high.", "The remaining notes are on the crystal's structure and ground state.", "r²SCAN can give a metal moments that are too large, or that the real one lacks, and can choose the wrong order.", "r²SCAN's large moments on Mn made several metals' volumes over 5% too large in our tests."], "values": {"filled_shells": {"Y 4d": {"electrons_per_atom": 2.2, "centre_eV": -1.99, "lower_mark_eV": -4.0, "upper_mark_eV": -0.3}, "Mn 3d": {"electrons_per_atom": 5.5, "centre_eV": -2.99, "lower_mark_eV": -4.0, "upper_mark_eV": -1.0}, "Ru 4d": {"electrons_per_atom": 7.5, "centre_eV": -2.07, "lower_mark_eV": -3.8, "upper_mark_eV": -0.7}}, "states_at_the_fermi_level_per_eV_per_atom": 0.71, "mean_states_per_eV_per_atom_in_ranges_from_the_fermi_level": {"−1.5 to 0 eV": 1.03, "−0.3 to 0 eV": 0.85, "0 to 0.3 eV": 0.66, "0 to 1.5 eV": 0.85}, "shares_at_the_fermi_level_percent": {"Ru 4d": 39, "Y 4d": 27, "Mn 3d": 19, "the rest": 15}, "states_at_the_fermi_level_per_eV_per_atom_of_its_element": {"Y 4d": 0.57, "Mn 3d": 0.41, "Ru 4d": 0.82}}, "structure": {"cell": {"a": 5.454, "b": 5.183, "c": 7.67}, "sites": [["Y", "4e", 0, 0.25, 0.624], ["Mn", "4a", 0, 0, 0], ["Ru", "4c", 0.25, 0.25, 0.25]], "relaxed_in": "r²SCAN", "starting_structure": "a calculated one from the Alexandria database"}, "ground_state": {"method": "r²SCAN", "program": "our DFT code", "energy_above_hull_meV_per_atom": 0, "magnetic_order": "antiferromagnetic"}, "notes_on_the_results": {"notes": ["Within 1.5 eV of the Fermi level the density of states, per eV and atom and averaged over about 0.1 eV, is highest (1.34) at the lower end of that range. Within 1.5 eV of the Fermi level it is lowest (0.62) at +1.15 eV."]}, "run_times": {"this_property": ["Our DFT code, r²SCAN single point with density of states (6 atoms, 10×10×10 k-mesh, 18×18×18 k-mesh for the density of states, spin-polarised): 1.7 min on 16 vCPUs (AMD EPYC)."]}}